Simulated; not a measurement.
{"formula": "CoRuRh2Ir4", "space_group": "P2/m", "property": "magnetocrystalline anisotropy and orbital moments", "method": {"name": "r²SCAN with spin–orbit coupling, in the projected form, by second variation, summed by tetrahedra", "program": "dft", "known_error": "On 20 ferromagnetic metals in our tests, given their measured structures and orders, it had the measured easy direction for 16 and the anisotropy constant within a factor of two for 10, but another order can reverse its sign. r²SCAN has no unique form for spins that can tilt. On 60 random magnets with small cells, in the DFT code but with smearing, older PAW data and coarser k-meshes, the spin–orbit part in its multicollinear form, which we trust less, differed from the projected form's by a median of 21%, and had the other sign for 6. In the projected form, second variation came within 10% of self-consistent runs for 56 of the 58 of those that had both."}, "notes": ["In the calculated order, spins are parallel out to 2.69 Å, and opposed in all of the Co–Co pairs at 4.64 Å and in 2/3 at 5.37 Å. The real crystal's pattern can be another.", "With so heavy an element, second variation can be a third off a self-consistent result.", "The anisotropy is for 0 K, and includes the dipolar energy. We haven't tested the orbital moments against measurements.", "An element's sites are numbered as they come in the structure.", "The remaining notes are on the crystal's structure and ground state.", "r²SCAN puts the magnetic metals Cr, Fe and Co too low in energy beside many of their compounds, so one that has been made can seem unstable, most of all where that element is among its competing phases.", "r²SCAN can give a metal moments that are too large, or that the real one lacks, and can choose the wrong order."], "values": {"anisotropy_constant_MJ_per_m3": 1.28, "anisotropy_energy_meV_per_magnetic_atom": 0.87, "easy_axis": "[1 0 −0.06]", "hard_axis": "b", "direction_is_clear_of_the_k_point_error": true, "orbital_moments_μB": {"spins along [1 0 −0.06]": {"Co": 0.067, "Rh2": -0.008, "Ir1": 0.003, "Ir2": 0.011}, "spins along [0.55 0 1]": {"Co": 0.084, "Rh2": 0.001, "Ir1": 0.005, "Ir2": 0.01}}}, "structure": {"cell": {"a": 4.643, "b": 2.687, "c": 8.892, "beta": 100.09}, "sites": [["Co", "1a", 0, 0, 0], ["Ru", "1e", 0.5, 0.5, 0], ["Rh", "1f", 0, 0.5, 0.5], ["Rh", "1g", 0.5, 0, 0.5], ["Ir", "2m", 0.251, 0, 0.7553], ["Ir", "2n", 0.2466, 0.5, 0.2442]], "relaxed_in": "r²SCAN", "starting_structure": "a calculated one from the Alexandria database"}, "ground_state": {"method": "r²SCAN", "program": "dft", "energy_above_hull_meV_per_atom": 45, "magnetic_order": "antiferromagnetic"}, "notes_on_the_results": {"notes": ["Spin–orbit coupling is added to the collinear state by second variation. In r²SCAN the spin moments within atomic spheres are Co ±1.96, Rh2 ±0.06, Ir2 ±0.09 μB.", "The easiest direction is [1 0 −0.06]. Spins along [0.55 0 1] cost 0.87 meV per magnetic atom more, and along b, the hardest, 0.97. The barrier between the first two is K = 1.28 MJ/m³, to within about 0.07 from the k-points and how they are summed.", "In meV per magnetic atom, the energy along [0.55 0 1] less that along [1 0 −0.06] is made of +0.83 from spin–orbit coupling in second variation with smearing, +0.05 from removing the smearing and −0.02 from the dipolar fields between the atoms (without a sample's shape). Half the change in each element's spin–orbit energy is Co +0.20, Ru −0.08, Rh −0.20, Ir +0.77. That splits what two elements cause together equally between them, and would add up to the first part if second order were exact.", "Orbital moments are means over a site's atoms, projected on orthogonalised (Löwdin) atomic orbitals, in second variation, and positive where parallel to the atom's spin.", "The dipolar part is summed over the spin density of the run without spin–orbit coupling. It leaves out each atom's field on itself, taking an atom to be all the points that lie nearest to it.", "In its projected form, r²SCAN sees the spin density only along the direction that is being tested, so a tilt of the spins away from that direction has no exchange field.", "The finest k-mesh has 5,832 points. The directions' energies are summed on it by tetrahedra, which have no smearing but converge more slowly with the k-mesh. The density, the spin and orbital moments and the elements' shares have a Gaussian smearing of 0.1 eV. The PAW data and the cutoff, of 627 eV, are the defaults of the DFT code."]}, "run_times": {"this_property": ["r²SCAN single point (16 atoms, 216 k-points, spin-polarised): 2.9 min on 16 vCPUs (Intel Xeon).", "NumPy and SciPy, dipolar sum over the spin density: 11 s on 16 vCPUs (Intel Xeon).", "r²SCAN single point with force-theorem magnetic anisotropy, continued from the converged state, 2 runs (16 atoms, 216 k-points, spin-polarised): 16 min (1,728-point k-mesh for the non-self-consistent bands) and 34 min (5,832-point k-mesh for the non-self-consistent bands) on 16 vCPUs (Intel Xeon).", "Together these used 14 vCPU-hours."]}}